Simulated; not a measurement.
{"material": "Pm-3m CuAu₃(110) on R3m KNO₃(11-20)", "family": "metals on semiconductors and insulators", "design": {"substrate": "KNO3", "film": "CuAu3", "fit": 1}, "method": "One abrupt interface between two stoichiometric slabs in vacuum, at 0 K, with the film strained to the substrate. Indices are on the axes of each space group's standard setting. Each crystal was relaxed beforehand in r²SCAN+rVV10 in VASP. The learned potential PET-MAD ranked its faces and endings, and with D3 chose the arrangement, and but for magnetic metals and some other magnets set the film's thinning and inner displacements and each slab's far face, which DFT holds as they are. r²SCAN+rVV10 in our DFT code (PAW, 480 eV, dipole correction) relaxed up to 6 Å on each side of the interface, and the same atoms of each slab alone, for up to three pairs of endings. The values are those of the pair with the highest work of separation less the cost of its two cuts, which is the potential's less what the bare slabs gain in DFT. Band edges are those of the unstrained bulk crystals in HSE06, plus any spin–orbit shift from r²SCAN in VASP, lined up by the atoms' potentials in each slab's middle, and followed to the interface along any field there.", "check_against_measurements": {"summary": "The barriers were compared with published measurements on 249 pairs, whatever face was measured and with a pair's two barriers related by its measured gap, and were 0.45 eV off for electrons and 0.53 for holes (root mean square), with the largest misses on wide gaps. Their differences between two substrates under one metal beat predicting none, though for electrons only narrowly without the gaps of over 5 eV, but those between two metals on one substrate didn't: they were 0.44 eV off against 0.38, though 70% of those measured at 0.2 eV or more had the right sign. The works were compared with those of 62 pairs, mostly from liquid drops on ceramics or glass and then raised by 28% (the median by which the solid metals' calculated surface energies exceed their liquids' measured surface tensions), and were 0.76 J/m² too high on average, most of all on nitrides, SiC and diamond, and their differences were worse than predicting none (1.04 against 0.54 J/m²). The dipole is unchecked. Where two metals' barriers were calculated to differ by 0.65 eV or more, the measured difference was typically a third of that, so a ranking of metals is the calculation's, and may not hold in real contacts. The 25 electron barriers that were calculated at 0.6 eV or less, with 1.5 eV or more for holes, were 0.5 eV too low on average. About a fifth of the library was added after this comparison: most of its magnets, ordered alloys and semimetals, every crystal of over 24 atoms, and those with Pr, Nd or a noble gas. Eleven electron barriers with those metals, seven of them Cr's, were then 0.77 eV off, or 0.43 without Cr on BN, which was 2.2 eV too low. Three more were stopped unfinished.", "properties": {"electron barrier": {"bar": "missed, with an error in a change of substrate of 0.63 eV, against a bar of 0.40 and 1.31 for predicting no change", "least_change_taken_as_resolved": "0.65 eV"}, "hole barrier": {"bar": "missed, with an error in a change of substrate of 0.80 eV, against a bar of 0.40 and 1.71 for predicting no change", "least_change_taken_as_resolved": "0.8 eV"}}, "failed": {"a barrier's change between two metals on one substrate": "an error of 0.44 eV, against a bar of 0.40 and 0.38 for predicting no change", "work of separation": "an error in a change of 1.04 J/m², against a bar of 0.45 and 0.54 for predicting no change"}}, "known_limit": "Against measurements of liquid metals on crystals with a gap, this method's works of separation did worse than predicting no change. They are those of ideal, clean faces, and can be many times the measured ones, above all on diamond, SiC and nitrides.", "warnings": ["Nothing tests how far the two crystals would react in time, or whether this interface could be grown. Other faces, endings or oxygen contents can give very different values."], "caution": "Some of these results are doubtful; see the notes after them.", "substrate": {"formula": "KNO3", "space_group": "R3m", "lattice_lengths_A": [5.436, 5.436, 8.236], "face": "(11-20)", "cells_in_the_ending": 1, "outer_planes_before_relaxing": "O, KNO at 1.1 Å, O at 2.2 Å, O at 2.7 Å", "on_the_relaxed_bare_face": "each element's outermost atom lies at a depth of 0.0 Å for O, 0.8 Å for K and 0.9 Å for N", "hse06_gap_eV": 5.05, "r2scan_rvv10_gap_without_spin_orbit_coupling_eV": 3.55, "spin_orbit_coupling_included": false, "bare_ionisation_energy_eV": 7.62, "bare_electron_affinity_eV": 2.57}, "film": {"formula": "CuAu3", "space_group": "Pm-3m", "lattice_lengths_A": [3.999, 3.999, 3.999], "face": "(110)", "cells_in_the_ending": 1, "outer_planes_before_relaxing": "CuAu, Au₂ at 1.4 Å, CuAu at 2.8 Å", "on_the_relaxed_bare_face": "each element's outermost atom lies at a depth of 0.0 Å for Au and 0.2 Å for Cu", "note": "The lattice lengths are the unstrained crystal's, and the bare levels the strained film's.", "bare_work_function_eV": 4.73}, "fit": "5 cells of CuAu₃(110) on 4 of KNO₃(11-20), with [1-1-2] along [1-100], in 103.4 Å² and 240 atoms; the film is strained by −3.9% and −4.9% in the plane and +7.1% along its normal", "values": {"electron_barrier_eV": 0.9, "hole_barrier_eV": 4.15, "work_of_separation_J_per_m2": 0.42, "shortest_distance_across_A": 2.04, "interface_dipole_eV": 1.26}, "standard_errors": {}, "definitions": {"electron_barrier_eV": "The substrate's conduction edge less the Fermi level.", "hole_barrier_eV": "The Fermi level less the substrate's valence edge.", "work_of_separation_J_per_m2": "The energy to part the interface into two relaxed slabs, with the film still strained.", "shortest_distance_across_A": "The shortest distance between an atom of the substrate and one of the film.", "interface_dipole_eV": "How far joining raises the film's levels against the substrate's, from where a common vacuum level puts them."}, "search": ["the learned potential PET-MAD, with D3's dispersion, relaxed 32 placings of 3 pairs of endings, and has a work of separation of 0.51 J/m² for this one", "KNO₃ ends, before relaxing and in one cell of its face, in O, KNO at 1.1 Å, O at 2.2 Å, O at 2.7 Å", "CuAu₃ ends, before relaxing and in one cell of its face, in CuAu, Au₂ at 1.4 Å, CuAu at 2.8 Å"], "other_endings": ["in the same DFT with CuAu₃ ending in Au₂, CuAu at 1.4 Å, Au₂ at 2.8 Å, which ranks 0.07 J/m² behind: electron barrier 1.88 eV, hole barrier 3.17 eV, dipole +0.66 eV and work of separation 0.35 J/m², with a bare work function of 5.11 eV for CuAu₃ and Au–O nearest across (its joined cell's furthest atom, of O, moved 1.26 Å; less sure, for a rearranged joined cell)", "in the same DFT with CuAu₃ ending in Au, CuAu at 1.4 Å, Au₂ at 2.8 Å (the cut goes through a plane of Au₂, and leaves it partly filled, with Au), which ranks 0.18 J/m² behind: electron barrier 1.55 eV, hole barrier 3.50 eV, dipole +0.79 eV and work of separation 0.33 J/m², with a bare work function of 4.90 eV for CuAu₃ and Au–O nearest across (its joined cell's furthest atom, of O, moved 1.12 Å)"], "bonding": "shortest distance across 2.04 Å (Cu–O, the film's atom first); contacts within 1.17 times their covalent radii and 0.7 Å of both atoms' shortest: Cu–O 3.9 per nm² at 2.04–2.17 Å, Cu–K 1.0 per nm² at 3.22 Å, Au–K 5.8 per nm² at 3.27–3.80 Å", "structure": {"cell_A": [[-7.087, 6.199, 0.0], [-9.592, -6.199, 0.0], [0.0, 0.0, 48.0]], "symbols": "O K N O O O K N O O O K N O O O K N O O O K N O O O K N O O O K N O O O K N O O O K N O O O K N O O O K N O O O K N O O O K N O O O K N O O O K N O O O K N O O O K N O O O K N O O O K N O O O K N O O O K N O O O K N O O O K N O O O K N O O O K N O O O K N O O O K N O O O K N O O Au Au Cu Au Au Au Cu Au Au Au Cu Au Au Au Cu Au Au Au Cu Au Au Au Cu Au Au Au Cu Au Au Au Cu Au Au Au Cu Au Au Au Cu Au Au Au Cu Au Au Au Cu Au Au Au Cu Au Au Au Cu Au Au Au Cu Au Au Au Cu Au Au Au Cu Au Au Au Cu Au Au Au Cu Au Au Au Cu Au Au Au Cu Au Au Au Cu Au Au Au Cu Au Au Au Cu Au Au Au Cu Au", "substrate_atoms": 140, "positions_from_the_learned_potential_A": [[-9.23, 4.58, 7.12], [-0.05, 0.01, 7.98], [-9.25, 3.73, 8.05], [-8.55, 2.7, 7.98], [-9.95, 3.95, 9.07], [-10.56, 0.82, 9.63], [-7.77, 3.03, 10.72], [-10.09, 0.39, 10.71], [-0.79, -0.42, 10.7], [-10.55, 0.8, 11.8], [-9.92, 3.92, 12.37], [-7.15, 6.13, 13.47], [-9.45, 3.5, 13.47], [-8.49, 2.68, 13.47], [-9.92, 3.92, 14.56], [-10.54, 0.82, 15.09], [-7.77, 3.03, 16.18], [-10.08, 0.4, 16.18], [-0.78, -0.42, 16.18], [-10.54, 0.82, 17.28], [-9.92, 3.92, 17.81], [-7.15, 6.13, 18.9], [-9.45, 3.5, 18.9], [-8.49, 2.68, 18.9], [-9.92, 3.92, 19.99], [-10.57, 0.83, 20.62], [-7.72, 3.0, 21.54], [-10.11, 0.44, 21.72], [-0.77, -0.43, 21.71], [-10.57, 0.9, 22.8], [-9.2, 3.51, 23.86], [-9.41, -6.04, 24.26], [-8.57, 3.64, 24.92], [-7.89, 2.68, 25.37], [-8.6, 4.76, 25.52], [-14.65, -1.62, 7.12], [-12.56, 0.01, 7.98], [-5.08, 3.73, 8.05], [-4.38, 2.7, 7.98], [-5.78, 3.95, 9.07], [-6.39, 0.82, 9.63], [-3.6, 3.03, 10.72], [-5.92, 0.39, 10.71], [-13.3, -0.42, 10.7], [-6.38, 0.8, 11.8], [-5.75, 3.92, 12.37], [-12.57, -0.07, 13.47], [-5.28, 3.5, 13.47], [-4.32, 2.68, 13.47], [-5.75, 3.92, 14.56], [-6.37, 0.82, 15.09], [-3.6, 3.03, 16.18], [-5.91, 0.4, 16.18], [-13.29, -0.42, 16.18], [-6.37, 0.82, 17.28], [-5.75, 3.92, 17.81], [-12.57, -0.07, 18.9], [-5.28, 3.5, 18.9], [-4.32, 2.68, 18.9], [-5.75, 3.92, 19.99], [-6.28, 0.75, 20.7], [-3.58, 3.04, 21.54], [-5.9, 0.33, 21.81], [-13.28, -0.39, 21.69], [-6.42, 0.76, 22.86], [-5.78, 3.97, 23.16], [-12.6, 0.09, 24.4], [-5.12, 3.59, 24.16], [-4.44, 2.55, 24.13], [-5.15, 4.3, 25.22], [-10.48, -1.62, 7.12], [-8.39, 0.01, 7.98], [-10.5, -2.46, 8.05], [-9.81, -3.5, 7.98], [-11.2, -2.25, 9.07], [-2.22, 0.82, 9.63], [-9.02, -3.17, 10.72], [-1.75, 0.39, 10.71], [-9.13, -0.42, 10.7], [-2.21, 0.8, 11.8], [-11.17, -2.28, 12.37], [-8.4, -0.07, 13.47], [-10.7, -2.7, 13.47], [-9.75, -3.52, 13.47], [-11.17, -2.28, 14.56], [-2.2, 0.82, 15.09], [-9.03, -3.17, 16.18], [-1.74, 0.4, 16.18], [-9.12, -0.42, 16.18], [-2.2, 0.82, 17.28], [-11.17, -2.28, 17.81], [-8.4, -0.07, 18.9], [-10.7, -2.7, 18.9], [-9.75, -3.52, 18.9], [-11.17, -2.28, 19.99], [-2.2, 0.78, 20.63], [-9.03, -3.1, 21.62], [-1.71, 0.4, 21.7], [-9.14, -0.36, 21.75], [-2.13, 0.87, 22.8], [-11.15, -2.18, 23.35], [-8.46, 0.08, 24.41], [-10.95, -2.68, 24.48], [-10.04, -3.48, 24.68], [-11.71, -2.29, 25.44], [-6.31, -1.62, 7.12], [-4.22, 0.01, 7.98], [-6.33, -2.46, 8.05], [-5.64, -3.5, 7.98], [-7.03, -2.25, 9.07], [-14.73, 0.82, 9.63], [-11.94, 3.03, 10.72], [-14.26, 0.39, 10.71], [-4.96, -0.42, 10.7], [-14.72, 0.8, 11.8], [-7.0, -2.28, 12.37], [-4.23, -0.07, 13.47], [-6.53, -2.7, 13.47], [-5.58, -3.52, 13.47], [-7.0, -2.28, 14.56], [-14.71, 0.82, 15.09], [-11.94, 3.03, 16.18], [-14.25, 0.4, 16.18], [-4.95, -0.42, 16.18], [-14.71, 0.82, 17.28], [-7.0, -2.28, 17.81], [-4.23, -0.07, 18.9], [-6.53, -2.7, 18.9], [-5.58, -3.52, 18.9], [-7.0, -2.28, 19.99], [-14.7, 0.82, 20.57], [-11.99, 3.02, 21.61], [-14.19, 0.46, 21.65], [-4.95, -0.5, 21.88], [-14.58, 1.0, 22.73], [-7.1, -2.25, 23.43], [-4.07, -0.06, 24.43], [-6.38, -2.39, 24.43], [-5.55, -3.31, 24.52], [-6.48, -1.52, 25.37], [-10.9, -0.87, 40.88], [-8.21, -0.22, 40.88], [-7.39, 1.94, 39.47], [-10.02, 1.32, 39.41], [-8.25, -0.24, 37.85], [-10.87, -0.85, 37.85], [-10.02, 1.32, 36.34], [-7.39, 1.94, 36.34], [-10.88, -0.85, 34.82], [-8.25, -0.23, 34.82], [-7.39, 1.94, 33.31], [-10.02, 1.32, 33.31], [-8.24, -0.25, 31.79], [-10.87, -0.88, 31.81], [-10.02, 1.3, 30.36], [-7.39, 1.91, 30.3], [-10.83, -0.84, 28.78], [-8.24, -0.11, 28.57], [-7.44, 2.09, 27.31], [-10.18, 1.32, 27.21], [-6.56, 4.09, 40.88], [-13.47, -1.46, 40.88], [-12.65, 0.7, 39.47], [-15.27, 0.08, 39.41], [-13.51, -1.48, 37.85], [-6.53, 4.11, 37.85], [-15.28, 0.08, 36.34], [-12.65, 0.7, 36.34], [-6.54, 4.11, 34.82], [-13.5, -1.47, 34.82], [-12.65, 0.7, 33.31], [-15.27, 0.08, 33.31], [-13.5, -1.51, 31.8], [-6.54, 4.11, 31.8], [-15.28, 0.07, 30.33], [-12.66, 0.68, 30.37], [-6.5, 4.07, 28.8], [-13.46, -1.54, 28.78], [-12.67, 0.68, 27.64], [-15.19, 0.06, 27.37], [-11.81, 2.85, 40.88], [-9.13, 3.5, 40.88], [-1.22, -0.54, 39.47], [-3.85, -1.16, 39.41], [-9.17, 3.48, 37.85], [-11.79, 2.87, 37.85], [-3.85, -1.16, 36.34], [-1.22, -0.54, 36.34], [-11.79, 2.87, 34.82], [-9.16, 3.49, 34.82], [-1.22, -0.54, 33.31], [-3.85, -1.16, 33.31], [-9.17, 3.5, 31.8], [-11.81, 2.91, 31.8], [-3.86, -1.12, 30.29], [-1.24, -0.52, 30.24], [-11.8, 2.84, 28.82], [-9.16, 3.39, 28.81], [-1.18, -0.68, 27.46], [-3.84, -1.21, 27.46], [-9.98, -4.59, 40.88], [-7.3, -3.93, 40.88], [-6.48, -1.78, 39.47], [-9.1, -2.4, 39.41], [-7.33, -3.96, 37.85], [-9.96, -4.57, 37.85], [-9.1, -2.4, 36.34], [-6.48, -1.78, 36.34], [-9.96, -4.57, 34.82], [-7.33, -3.95, 34.82], [-6.48, -1.78, 33.31], [-9.1, -2.4, 33.31], [-7.34, -3.9, 31.78], [-9.95, -4.58, 31.78], [-9.09, -2.38, 30.26], [-6.49, -1.7, 30.19], [-9.97, -4.6, 28.61], [-7.35, -3.93, 28.77], [-6.43, -1.81, 27.39], [-9.05, -2.36, 27.32], [-5.64, 0.37, 40.88], [-2.96, 1.02, 40.88], [-11.73, -3.02, 39.47], [-4.76, 2.56, 39.41], [-3.0, 1.0, 37.85], [-5.62, 0.39, 37.85], [-4.77, 2.56, 36.34], [-11.73, -3.02, 36.34], [-5.62, 0.39, 34.82], [-2.99, 1.01, 34.82], [-11.73, -3.02, 33.31], [-4.77, 2.56, 33.31], [-2.99, 1.01, 31.78], [-5.61, 0.38, 31.79], [-4.74, 2.53, 30.29], [-11.68, -3.05, 30.25], [-5.65, 0.51, 28.59], [-2.99, 1.08, 28.6], [-11.66, -2.97, 27.33], [-4.76, 2.63, 27.15]], "relaxed_positions_A": [[-9.23, 4.58, 7.12], [-0.05, 0.01, 7.98], [-9.25, 3.73, 8.05], [-8.55, 2.7, 7.98], [-9.95, 3.95, 9.07], [-10.56, 0.82, 9.63], [-7.77, 3.03, 10.72], [-10.09, 0.39, 10.71], [-0.79, -0.42, 10.7], [-10.55, 0.8, 11.8], [-9.92, 3.92, 12.37], [-7.15, 6.13, 13.47], [-9.45, 3.5, 13.47], [-8.49, 2.68, 13.47], [-9.92, 3.92, 14.56], [-10.54, 0.82, 15.09], [-7.77, 3.03, 16.18], [-10.08, 0.4, 16.18], [-0.78, -0.42, 16.18], [-10.54, 0.82, 17.28], [-9.92, 3.92, 17.81], [-7.15, 6.13, 18.9], [-9.45, 3.5, 18.9], [-8.49, 2.68, 18.9], [-9.92, 3.92, 19.99], [-10.56, 0.85, 20.54], [-7.8, 2.96, 21.62], [-10.08, 0.44, 21.63], [-0.82, -0.44, 21.67], [-10.54, 0.88, 22.71], [-9.53, 3.55, 23.8], [-9.39, -5.93, 24.31], [-8.69, 3.75, 24.71], [-7.88, 2.84, 25.06], [-8.69, 4.87, 25.32], [-14.65, -1.62, 7.12], [-12.56, 0.01, 7.98], [-5.08, 3.73, 8.05], [-4.38, 2.7, 7.98], [-5.78, 3.95, 9.07], [-6.39, 0.82, 9.63], [-3.6, 3.03, 10.72], [-5.92, 0.39, 10.71], [-13.3, -0.42, 10.7], [-6.38, 0.8, 11.8], [-5.75, 3.92, 12.37], [-12.57, -0.07, 13.47], [-5.28, 3.5, 13.47], [-4.32, 2.68, 13.47], [-5.75, 3.92, 14.56], [-6.37, 0.82, 15.09], [-3.6, 3.03, 16.18], [-5.91, 0.4, 16.18], [-13.29, -0.42, 16.18], [-6.37, 0.82, 17.28], [-5.75, 3.92, 17.81], [-12.57, -0.07, 18.9], [-5.28, 3.5, 18.9], [-4.32, 2.68, 18.9], [-5.75, 3.92, 19.99], [-6.29, 0.79, 20.61], [-3.59, 3.06, 21.53], [-5.92, 0.34, 21.72], [-13.26, -0.36, 21.59], [-6.49, 0.69, 22.77], [-5.83, 4.1, 22.99], [-12.58, 0.1, 24.4], [-5.17, 3.69, 23.98], [-4.64, 2.56, 23.96], [-5.05, 4.43, 24.99], [-10.48, -1.62, 7.12], [-8.39, 0.01, 7.98], [-10.5, -2.46, 8.05], [-9.81, -3.5, 7.98], [-11.2, -2.25, 9.07], [-2.22, 0.82, 9.63], [-9.02, -3.17, 10.72], [-1.75, 0.39, 10.71], [-9.13, -0.42, 10.7], [-2.21, 0.8, 11.8], [-11.17, -2.28, 12.37], [-8.4, -0.07, 13.47], [-10.7, -2.7, 13.47], [-9.75, -3.52, 13.47], [-11.17, -2.28, 14.56], [-2.2, 0.82, 15.09], [-9.03, -3.17, 16.18], [-1.74, 0.4, 16.18], [-9.12, -0.42, 16.18], [-2.2, 0.82, 17.28], [-11.17, -2.28, 17.81], [-8.4, -0.07, 18.9], [-10.7, -2.7, 18.9], [-9.75, -3.52, 18.9], [-11.17, -2.28, 19.99], [-2.19, 0.81, 20.55], [-9.06, -3.09, 21.68], [-1.72, 0.43, 21.65], [-9.13, -0.37, 21.63], [-2.13, 0.94, 22.72], [-11.21, -2.1, 23.22], [-8.46, 0.05, 24.45], [-10.98, -2.65, 24.33], [-9.97, -3.37, 24.47], [-11.76, -2.39, 25.29], [-6.31, -1.62, 7.12], [-4.22, 0.01, 7.98], [-6.33, -2.46, 8.05], [-5.64, -3.5, 7.98], [-7.03, -2.25, 9.07], [-14.73, 0.82, 9.63], [-11.94, 3.03, 10.72], [-14.26, 0.39, 10.71], [-4.96, -0.42, 10.7], [-14.72, 0.8, 11.8], [-7.0, -2.28, 12.37], [-4.23, -0.07, 13.47], [-6.53, -2.7, 13.47], [-5.58, -3.52, 13.47], [-7.0, -2.28, 14.56], [-14.71, 0.82, 15.09], [-11.94, 3.03, 16.18], [-14.25, 0.4, 16.18], [-4.95, -0.42, 16.18], [-14.71, 0.82, 17.28], [-7.0, -2.28, 17.81], [-4.23, -0.07, 18.9], [-6.53, -2.7, 18.9], [-5.58, -3.52, 18.9], [-7.0, -2.28, 19.99], [-14.73, 0.81, 20.5], [-11.97, 3.04, 21.67], [-14.19, 0.47, 21.58], [-4.93, -0.44, 21.77], [-14.57, 1.01, 22.65], [-7.13, -2.24, 23.36], [-4.07, 0.02, 24.5], [-6.35, -2.39, 24.33], [-5.53, -3.32, 24.37], [-6.39, -1.53, 25.28], [-10.89, -0.92, 40.8], [-8.21, -0.27, 40.8], [-7.38, 1.88, 39.4], [-10.01, 1.26, 39.33], [-8.24, -0.29, 37.77], [-10.87, -0.91, 37.77], [-10.01, 1.26, 36.26], [-7.39, 1.88, 36.27], [-10.87, -0.91, 34.74], [-8.24, -0.29, 34.74], [-7.39, 1.88, 33.23], [-10.01, 1.26, 33.23], [-8.23, -0.32, 31.73], [-10.86, -0.98, 31.72], [-10.01, 1.23, 30.38], [-7.34, 1.78, 30.23], [-10.79, -0.77, 28.7], [-8.26, 0.05, 28.18], [-7.43, 2.27, 27.04], [-10.3, 1.42, 27.0], [-6.55, 4.04, 40.8], [-13.46, -1.51, 40.8], [-12.64, 0.64, 39.4], [-15.27, 0.02, 39.33], [-13.5, -1.53, 37.77], [-6.53, 4.05, 37.77], [-15.27, 0.02, 36.26], [-12.64, 0.64, 36.27], [-6.53, 4.05, 34.74], [-13.5, -1.53, 34.74], [-12.64, 0.64, 33.23], [-15.27, 0.02, 33.23], [-13.49, -1.62, 31.71], [-6.56, 4.06, 31.71], [-15.3, 0.03, 30.29], [-12.67, 0.63, 30.37], [-6.49, 4.01, 28.81], [-13.42, -1.55, 28.76], [-12.69, 0.66, 27.57], [-15.18, -0.06, 27.33], [-11.81, 2.8, 40.8], [-9.12, 3.45, 40.8], [-1.21, -0.6, 39.4], [-3.84, -1.22, 39.33], [-9.16, 3.43, 37.77], [-11.78, 2.81, 37.77], [-3.84, -1.22, 36.26], [-1.21, -0.6, 36.27], [-11.79, 2.81, 34.74], [-9.16, 3.43, 34.74], [-1.22, -0.6, 33.23], [-3.84, -1.22, 33.23], [-9.17, 3.45, 31.7], [-11.83, 2.9, 31.71], [-3.9, -1.13, 30.2], [-1.29, -0.55, 30.11], [-11.82, 2.77, 28.85], [-9.14, 3.25, 28.77], [-1.18, -0.84, 27.39], [-3.81, -1.34, 27.46], [-9.97, -4.64, 40.8], [-7.29, -3.99, 40.8], [-6.47, -1.84, 39.4], [-9.09, -2.46, 39.33], [-7.33, -4.01, 37.77], [-9.95, -4.63, 37.77], [-9.1, -2.46, 36.26], [-6.47, -1.84, 36.27], [-9.95, -4.63, 34.74], [-7.33, -4.01, 34.74], [-6.47, -1.84, 33.23], [-9.1, -2.46, 33.23], [-7.36, -3.89, 31.66], [-9.96, -4.64, 31.7], [-9.1, -2.41, 30.15], [-6.56, -1.61, 29.96], [-9.99, -4.69, 28.39], [-7.38, -4.01, 28.73], [-6.43, -1.9, 27.32], [-9.04, -2.37, 27.32], [-5.64, 0.32, 40.8], [-2.95, 0.97, 40.8], [-11.72, -3.08, 39.4], [-4.76, 2.5, 39.33], [-2.99, 0.95, 37.77], [-5.61, 0.33, 37.77], [-4.76, 2.5, 36.26], [-11.72, -3.08, 36.27], [-5.61, 0.33, 34.74], [-2.99, 0.95, 34.74], [-11.72, -3.08, 33.23], [-4.76, 2.5, 33.23], [-2.99, 0.97, 31.7], [-5.6, 0.3, 31.72], [-4.71, 2.42, 30.18], [-11.64, -3.15, 30.09], [-5.66, 0.53, 28.25], [-3.02, 1.07, 28.33], [-11.65, -2.9, 27.27], [-4.78, 2.76, 27.03]], "largest_force_eV_per_A": 0.176}, "notes_on_the_results": {"warnings": ["The joined cell has rearranged, moving an atom of O in KNO₃ by 1.6 Å, and another search could end elsewhere.", "The calculated cell of KNO₃ differs in shape from its measured one by over 5%, so the fit and the strains may not be the real crystal's."]}, "run_times": ["structure search with the learned potential PET-MAD and D3 (240 atoms): 890 s on 16 vCPUs (AMD EPYC).", "r²SCAN+rVV10 potentials and edges of a bulk crystal in our DFT code (5 atoms): 4 s on 16 vCPUs (AMD EPYC).", "HSE06 band edges of a bulk crystal in our DFT code (5 atoms): 14 s on 16 vCPUs (AMD EPYC).", "r²SCAN+rVV10 relaxation of a slab in our DFT code, 8 runs (100 to 240 atoms): 75 to 3,679 s each on 16 vCPUs (AMD EPYC).", "r²SCAN+rVV10 single point of a slab in our DFT code, 3 runs (240 atoms): 501 to 673 s each on 60 vCPUs (Intel Xeon).", "r²SCAN+rVV10 single point of a slab in our DFT code, 4 runs (100 to 140 atoms): 196 to 272 s each on 16 vCPUs (AMD EPYC)."]}